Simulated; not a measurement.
{"series": "Guests put into the same voids of amorphous Ru₅₀Ta₅₀, in which only the guest changes", "guest": "Zn", "host": "amorphous Ru₅₀Ta₅₀", "what": "One extra Zn atom, put in turn into each cell's roomiest void and the roomiest that lies 4.5 Å or more from that, and the lowest way that was found out of the place in which it comes to rest. That can be the site of a host atom, which it has pushed away. These are single hops, often uphill or with neighbours moving too, and not a path across the film.", "method": "Plane-wave PAW DFT in our DFT code, in neutral cells at the host's own lattice, with a Gaussian smearing of 0.1 eV and no vibrational terms. r²SCAN relaxed the atoms to about 0.025 eV/Å, and ran climbing-image elastic bands to 0.06, at the one k-point (¼, ¼, ¼) and without the program's default test that a top has only one unstable direction. Its energies are single points with a search for lower electronic states, on a shifted 2×2×2 mesh, with a smooth cutoff centred on 510 eV, and are extrapolated to no smearing. PBEsol and RPBE have the same structures, scaled to the host's volume in that functional, with no relaxation or search of their own, so a very low barrier can come out negative. They start from r²SCAN's state, or for a foreign guest from V to Ni afresh, with a moment on it.", "search": "The learned potential PET-MAD-S 1.6 let the guest fall, up to six times, to any lower state that it found within 2 Å or behind a barrier under 0.3 eV. It then pulled it in up to 16 directions until it rested in a well 2 Å or more away, and relaxed up to six of those paths. r²SCAN ran up to four of the lowest. From r²SCAN's start, another learned potential then made bands to up to 32 points around the guest, and r²SCAN ran up to three of the lowest. Where r²SCAN met a lower start, both searches proposed again from there, for up to six rounds in all. r²SCAN's lowest band from the last start that moves the guest 1.8 Å or more is given, with any that ends in a well preferred. In 1 of the voids a like guest's result pointed to a much lower path or site, so its path, or its whole structure with this guest in its place, was tried too, with more rounds from any lower start. ", "definitions": "The solution energy is the cell's with the guest, less the host's and that of an atom of the guest's element. Where the host relaxed to a lower state once the guest was taken out, that state is the reference (host_settled_by_eV). The barrier is the path's top over its start, and the top over the element is the sum of those two. Any settling of the glass along the path counts in its top and end. An element's reference is its crystal, relaxed in each functional: hexagonal close-packed Zn. A rate is (kT/h) exp(−barrier/kT), with that prefactor assumed, for a guest that is already at the start. It ignores the hop back, and so is no rate of diffusion. Neighbours lie within 0.45 Å of the sum of the two covalent radii. Charges and volumes are Bader's, and are null where the program warned of unstable basins at or beside the guest, and for Be, whose charges proved erratic. Moments are Hirshfeld's, and in a host that is otherwise no magnet a small one on the cell alone may be an artefact. atoms_near lists those within 3.6 Å of the guest, by their x, y and z from it in Å. band is at the one k-point, and gives each image's distance of the guest from its start in Å, and its energy in eV. Of the other bands, an unfinished one was usually stopped as too high, so its top is no saddle, and one to no well ends under 0.05 eV below its top. band's_warnings are the program's own codes. estimated_change_at_a_relaxed_volume_eV comes from the pressures and the bulk modulus, and isn't included in any value.", "lab_check": "This missed its check. In 16 scored cases in glasses of metals alone, the main method's mean barrier was on average 48% from the measured activation energy of diffusion (Hahn et al., 1987; Dörner and Mehrer, 1991; Sharma et al., 1994; Faupel et al., 2003; Rigoni et al., 2024), and too low in all, where our mark was 20%. So these single hops' barriers and rates shouldn't be taken for those of long-range diffusion. Changes between guests in one glass were off by a mean of 0.18 eV, or 65% of their measured size, and 8 of the 8 over 0.3 eV had the right sign. Ag's mean barrier in CuZr was 32% over a doubtful measurement that we had set aside beforehand. No solution energy was checked.", "known_errors": "Sites differ, so in nitrides and carbides a case's mean solution energy has a standard error of about 0.24 eV (34% of its typical size), and its mean barrier one of 0.23 eV (18%). In other hosts those are 0.16 eV (26%) and 0.18 eV (16%). A missed path leaves a barrier too high, and a missed site leaves a solution energy too high and usually its barrier too low. A settling of the glass that no run exposed counts as binding, and leaves a solution energy too low. The later rounds of the search lowered the first round's top by over 0.1 eV in 161 of 791 voids. In 5% of hops the motion across the top is chiefly the host's, so the barrier of the guest's own step may differ. In 15 cases, a search twice as hard from another seed moved 90 solution energies by a mean of 0.24 eV (31% of their mean size): 22 down and 14 up by over 0.1 eV, and at worst by 2.0. It moved 88 barriers by a mean of 0.29 eV (22% of their mean size): 22 down and 24 up by over 0.1 eV, and at worst by 2.5. It moved those 15 cases' mean barriers by a mean of 0.16 eV (12% of their mean size). Going from the one k-point to the mesh moved 1309 barriers of voids and vacancies by a mean of 0.05 eV (5% of their mean size), and a 3×3×3 mesh then moved 16 voids' barriers by a mean of 0.02 eV (1% of their mean size). VASP's r²SCAN, on the same structures, differed from 23 barriers by a mean of 0.005 eV (0.5% of their mean size). The test of a top's order left 13 voids' barriers unchanged, 12 of them in metallic glasses. Three more, in trial cells of nitrides, gave no comparison, as the repeat found a lower start. No larger cell was tried.", "the_host": {"cells": "3 periodic cells with no surface, chosen from four or five for a low energy and no strong Bragg peak, though so small a cell can be partly ordered or demixed. Learned potentials quenched them from the melt (NEP89, under 1 GPa, at about 9 K/ps; PET-MAD-S 1.6 at about 60 and 70 K/ps). The learned PET-MAD-S 1.6 annealed each briefly and kept whichever of 550 or more local disturbances, swaps of unlike atoms among them, lowered it, and r²SCAN relaxed it to about zero stress. Such a glass can still settle further, and a deposited film can be more porous, less pure or crystalline.", "atoms_in_a_cell": {"Ru": 50, "Ta": 50}, "in_r²SCAN_without_spin": {"density_g_cm3": 14.5, "one_cell's_rough_bulk_modulus_GPa": 250, "states_at_the_Fermi_level_per_eV_and_atom": 0.72, "mean_Bader_charges_e": {"Ru": -1.0, "Ta": 1.0}}}, "over_the_voids": {"solution_energy_eV": {"count": 6, "mean": {"r²SCAN": 0.27, "PBEsol": 0.28, "RPBE": 0.37}, "r²SCAN's_range": [-0.36, 0.72], "r²SCAN's_standard_error": 0.2, "methods'_agreement_beyond_0.05_eV": {"on_each_member's_sign": {"agree": 6, "disagree": 0}, "on_each_pair's_order": {"agree": 12, "disagree": 1, "too_close_to_tell": 2}}}, "barrier_eV": {"count": 6, "mean": {"r²SCAN": 1.16, "PBEsol": 1.13, "RPBE": 1.03}, "r²SCAN's_range": [0.35, 1.94], "r²SCAN's_standard_error": 0.26, "methods'_agreement_beyond_0.05_eV": {"on_each_member's_sign": {"agree": 6, "disagree": 0}, "on_each_pair's_order": {"agree": 14, "disagree": 0, "too_close_to_tell": 1}}}, "top_over_the_element_eV": {"count": 6, "mean": {"r²SCAN": 1.43, "PBEsol": 1.41, "RPBE": 1.39}, "r²SCAN's_range": [0.75, 1.72], "r²SCAN's_standard_error": 0.15, "methods'_agreement_beyond_0.05_eV": {"on_each_member's_sign": {"agree": 6, "disagree": 0}, "on_each_pair's_order": {"agree": 11, "disagree": 0, "too_close_to_tell": 4}}}}, "voids": [{"cell": 1, "solution_energy_eV": {"r²SCAN": -0.29, "PBEsol": -0.25, "RPBE": -0.14}, "barrier_eV": {"r²SCAN": 1.86, "PBEsol": 1.81, "RPBE": 1.65}, "top_over_the_element_eV": {"r²SCAN": 1.56, "PBEsol": 1.55, "RPBE": 1.51}, "end_over_start_eV": {"r²SCAN": 1.56, "PBEsol": 1.57, "RPBE": 1.46}, "barrier_in_VASP_on_the_same_structures_eV": {"r²SCAN": 1.85}, "log10_of_the_hop's_rate_per_s": {"100 °C": {"r²SCAN": -12.2, "PBEsol": -11.5, "RPBE": -9.4, "spread": 2.8}, "400 °C": {"r²SCAN": -0.7, "PBEsol": -0.4, "RPBE": 0.8, "spread": 1.5}}, "in_r²SCAN": {"start's_distance_from_the_void_Å": 0.9, "at_the_start": {"neighbours": {"Ru": {"count": 6, "shortest_Å": 2.39, "mean_Å": 2.65}, "Ta": {"count": 5, "shortest_Å": 2.48, "mean_Å": 2.76}}, "charge_e": -0.21, "volume_Å³": 12.1, "moment_μB": 0.0, "atoms_near": "Ru 1.62 -1.66 0.58; Ta -1.18 1.73 -1.34; Ru 1.34 0.58 2.18; Ru -2.47 -0.89 0.19; Ta -0.63 -1.18 2.29; Ru -1.50 1.33 1.78; Ru -1.00 -1.14 -2.25; Ta 1.30 -0.10 -2.45; Ru 2.37 1.39 -0.69; Ta 0.47 2.68 0.83; Ta -0.72 -2.95 -0.16"}, "host_atoms_displaced_over_1_Å_at_the_start": {}, "rise_in_the_cell's_pressure_on_insertion_GPa": 1.92, "estimated_change_at_a_relaxed_volume_eV": {"solution_energy": -0.07, "barrier": -0.07}, "at_the_top": {"neighbours": {"Ru": {"count": 3, "shortest_Å": 2.47, "mean_Å": 2.59}, "Ta": {"count": 6, "shortest_Å": 2.6, "mean_Å": 2.89}}, "charge_e": -0.17, "volume_Å³": 13.9, "moment_μB": 0.0, "atoms_near": "Ru 0.59 0.18 2.39; Ru -0.85 -2.34 -0.13; Ta -2.48 0.70 -0.34; Ta 1.40 0.59 -2.14; Ta 2.17 1.53 0.49; Ru -1.32 -0.57 -2.40; Ta 1.05 -2.28 1.73; Ta -0.55 2.92 0.81; Ru -1.88 1.20 2.31; Ru -0.92 2.33 -2.03; Ta -1.87 -1.51 2.22; Ru 3.10 -0.59 1.62; Ru 0.76 -2.38 -2.54"}, "moving_most_across_the_top": "the guest", "at_the_end": {"neighbours": {"Ru": {"count": 3, "shortest_Å": 2.35, "mean_Å": 2.55}, "Ta": {"count": 6, "shortest_Å": 2.52, "mean_Å": 2.72}}, "charge_e": -0.46, "volume_Å³": 13.6, "moment_μB": 0.0}, "jump_Å": 2.51, "neighbours_left_behind": 6, "other_atoms_that_moved_over_1_Å": ["Ru 1.5"], "band": [[0.0, 0.0], [0.2, 0.24], [0.3, 0.5], [0.8, 1.09], [1.6, 1.74], [2.0, 1.83], [2.3, 1.74], [2.4, 1.59], [2.5, 1.47]], "other_bands'_tops_eV": ["1.83", "2.41 (unfinished)", "2.49 (unfinished)", "2.63 (unfinished)"], "moved_with_spin": false, "rise_in_the_cell's_pressure_from_start_to_top_GPa": 0.74}}, {"cell": 1, "solution_energy_eV": {"r²SCAN": 0.46, "PBEsol": 0.33, "RPBE": 0.52}, "barrier_eV": {"r²SCAN": 1.26, "PBEsol": 1.28, "RPBE": 1.13}, "top_over_the_element_eV": {"r²SCAN": 1.72, "PBEsol": 1.61, "RPBE": 1.65}, "end_over_start_eV": {"r²SCAN": -0.17, "PBEsol": 0.01, "RPBE": -0.12}, "log10_of_the_hop's_rate_per_s": {"100 °C": {"r²SCAN": -4.2, "PBEsol": -4.4, "RPBE": -2.4, "spread": 2.0}, "400 °C": {"r²SCAN": 3.7, "PBEsol": 3.6, "RPBE": 4.7, "spread": 1.1}}, "in_r²SCAN": {"start's_distance_from_the_void_Å": 0.3, "at_the_start": {"neighbours": {"Ru": {"count": 6, "shortest_Å": 2.43, "mean_Å": 2.59}, "Ta": {"count": 4, "shortest_Å": 2.5, "mean_Å": 2.74}}, "charge_e": -0.14, "volume_Å³": 11.6, "moment_μB": 0.0, "atoms_near": "Ru -0.61 0.05 -2.35; Ru -1.84 -1.61 0.15; Ta 2.27 0.68 0.80; Ru 0.01 2.50 0.25; Ru 0.93 -1.68 1.66; Ta -2.23 1.25 0.65; Ta 0.46 -2.44 -0.93; Ru -0.33 0.82 2.53; Ru 2.12 -0.38 -1.99; Ta 1.05 2.07 -2.18"}, "host_atoms_displaced_over_1_Å_at_the_start": {}, "rise_in_the_cell's_pressure_on_insertion_GPa": 1.85, "estimated_change_at_a_relaxed_volume_eV": {"solution_energy": -0.07, "barrier": -0.06}, "at_the_top": {"neighbours": {"Ru": {"count": 6, "shortest_Å": 2.54, "mean_Å": 2.79}, "Ta": {"count": 5, "shortest_Å": 2.54, "mean_Å": 2.77}}, "charge_e": -0.2, "volume_Å³": 13.2, "moment_μB": 0.0, "atoms_near": "Ru -2.07 -1.13 -0.94; Ta 2.16 1.34 -0.09; Ru -0.84 1.61 1.94; Ta -1.60 -1.25 1.71; Ta 0.34 -1.99 -1.76; Ru 1.02 -1.84 1.79; Ta -2.30 1.53 -0.24; Ru -0.69 0.55 -2.66; Ru -0.08 2.79 -0.59; Ru 2.77 -1.25 -0.68; Ta 0.96 0.30 3.04; Ru 2.02 -0.04 -2.94"}, "moving_most_across_the_top": "Ru, 2.8 Å from the guest", "at_the_end": {"neighbours": {"Ru": {"count": 5, "shortest_Å": 2.7, "mean_Å": 2.76}, "Ta": {"count": 6, "shortest_Å": 2.66, "mean_Å": 2.73}}, "charge_e": -0.32, "volume_Å³": 13.4, "moment_μB": 0.0}, "jump_Å": 2.46, "neighbours_left_behind": 5, "other_atoms_that_moved_over_1_Å": ["Ru 2.7", "Ta 1.8", "Ru 1.3", "Ta 1.2"], "band": [[0.0, 0.0], [0.2, 0.14], [0.5, 0.29], [0.6, 0.8], [0.7, 1.11], [0.9, 1.26], [1.1, 1.07], [1.6, 0.81], [2.0, 0.44], [2.3, -0.05], [2.5, -0.23]], "other_bands'_tops_eV": ["1.26", "1.89", "1.95", "2.17", "2.17", "2.14 (unfinished)", "2.43 (unfinished)"], "moved_with_spin": false, "rise_in_the_cell's_pressure_from_start_to_top_GPa": 0.67}}, {"cell": 2, "took_the_site_of_a_host_atom": "Ta", "solution_energy_eV": {"r²SCAN": -0.36, "PBEsol": -0.28, "RPBE": -0.24}, "barrier_eV": {"r²SCAN": 1.94, "PBEsol": 1.85, "RPBE": 1.75}, "top_over_the_element_eV": {"r²SCAN": 1.58, "PBEsol": 1.58, "RPBE": 1.5}, "end_over_start_eV": {"r²SCAN": 0.33, "PBEsol": 0.32, "RPBE": 0.41}, "log10_of_the_hop's_rate_per_s": {"100 °C": {"r²SCAN": -13.3, "PBEsol": -12.2, "RPBE": -10.7, "spread": 2.6}, "400 °C": {"r²SCAN": -1.4, "PBEsol": -0.7, "RPBE": 0.1, "spread": 1.5}}, "in_r²SCAN": {"start's_distance_from_the_void_Å": 1.9, "at_the_start": {"neighbours": {"Ru": {"count": 4, "shortest_Å": 2.6, "mean_Å": 2.75}, "Ta": {"count": 7, "shortest_Å": 2.76, "mean_Å": 3.01}}, "charge_e": -0.03, "volume_Å³": 14.1, "moment_μB": 0.0, "atoms_near": "Ru -1.34 0.89 2.04; Ru 2.32 -1.33 0.00; Ta 0.81 -0.94 -2.47; Ta -2.80 -0.15 0.19; Ta 2.37 1.27 -0.89; Ru 0.74 2.47 1.23; Ru -0.80 1.01 -2.55; Ta -0.92 -1.67 2.43; Ta 1.42 0.36 2.81; Ta 0.23 -3.15 -0.35; Ru -1.74 -1.67 -2.15; Ta 0.15 3.00 -1.23; Ru -2.19 -2.70 0.37; Ru -2.53 2.31 -1.01"}, "host_atoms_displaced_over_1_Å_at_the_start": {"Ru": 1, "Ta": 2}, "rise_in_the_cell's_pressure_on_insertion_GPa": 2.23, "estimated_change_at_a_relaxed_volume_eV": {"solution_energy": -0.11, "barrier": -0.13}, "at_the_top": {"neighbours": {"Ru": {"count": 4, "shortest_Å": 2.41, "mean_Å": 2.7}, "Ta": {"count": 3, "shortest_Å": 2.63, "mean_Å": 2.66}}, "charge_e": -0.17, "volume_Å³": 14.8, "moment_μB": 0.0, "atoms_near": "Ru 1.41 1.95 -0.05; Ru -2.47 0.26 -0.04; Ta -0.47 -2.43 0.91; Ta 2.11 -0.27 1.58; Ta -1.53 -1.06 -1.96; Ru -0.96 2.57 -0.59; Ru 0.20 1.66 2.59; Ru 2.61 -1.91 -1.08; Ta 2.82 0.69 -1.96; Ta 0.46 2.11 -2.79; Ta -1.98 2.37 1.72"}, "moving_most_across_the_top": "the guest", "at_the_end": {"neighbours": {"Ru": {"count": 4, "shortest_Å": 2.51, "mean_Å": 2.59}, "Ta": {"count": 6, "shortest_Å": 2.66, "mean_Å": 2.74}}, "charge_e": -0.46, "volume_Å³": 13.5, "moment_μB": 0.0}, "jump_Å": 2.66, "neighbours_left_behind": 6, "other_atoms_that_moved_over_1_Å": ["Ru 2.3", "Ta 2.2"], "band": [[0.0, 0.0], [0.1, 0.1], [0.2, 0.12], [0.5, 0.18], [0.6, 0.92], [0.7, 1.26], [1.5, 1.85], [2.4, 1.35], [2.6, 0.45], [2.6, 0.19], [2.7, 0.28]], "band's_warnings": ["neb_end_point"], "other_bands'_tops_eV": ["2.05 (unfinished)", "2.95 (unfinished)", "3.00 (unfinished)", "3.18 (unfinished)"], "moved_with_spin": false, "rise_in_the_cell's_pressure_from_start_to_top_GPa": 1.08}}, {"cell": 2, "solution_energy_eV": {"r²SCAN": 0.72, "PBEsol": 0.75, "RPBE": 0.84}, "barrier_eV": {"r²SCAN": 0.94, "PBEsol": 0.87, "RPBE": 0.81}, "top_over_the_element_eV": {"r²SCAN": 1.66, "PBEsol": 1.62, "RPBE": 1.64}, "end_over_start_eV": {"r²SCAN": 0.59, "PBEsol": 0.53, "RPBE": 0.51}, "log10_of_the_hop's_rate_per_s": {"100 °C": {"r²SCAN": 0.2, "PBEsol": 1.1, "RPBE": 2.0, "spread": 1.8}, "400 °C": {"r²SCAN": 6.1, "PBEsol": 6.6, "RPBE": 7.1, "spread": 1.0}}, "in_r²SCAN": {"start's_distance_from_the_void_Å": 1.0, "at_the_start": {"neighbours": {"Ru": {"count": 4, "shortest_Å": 2.48, "mean_Å": 2.54}, "Ta": {"count": 6, "shortest_Å": 2.49, "mean_Å": 2.72}}, "charge_e": -0.41, "volume_Å³": 12.4, "moment_μB": 0.0, "atoms_near": "Ru -0.64 2.09 -1.16; Ru -0.74 -2.29 -0.60; Ta -1.36 -0.82 1.91; Ta 2.02 1.12 -1.00; Ru 1.52 -0.04 2.03; Ru 2.13 -1.53 -0.49; Ta -0.35 -0.67 -2.57; Ta 0.29 2.40 1.37; Ta -2.71 0.23 -0.62; Ta 0.74 -2.68 1.36; Ru -2.50 2.10 1.22"}, "host_atoms_displaced_over_1_Å_at_the_start": {}, "rise_in_the_cell's_pressure_on_insertion_GPa": 2.1, "estimated_change_at_a_relaxed_volume_eV": {"solution_energy": -0.1, "barrier": -0.02}, "at_the_top": {"neighbours": {"Ru": {"count": 4, "shortest_Å": 2.43, "mean_Å": 2.72}, "Ta": {"count": 5, "shortest_Å": 2.48, "mean_Å": 2.7}}, "charge_e": -0.23, "volume_Å³": 13.1, "moment_μB": 0.0, "atoms_near": "Ru -0.40 2.40 0.07; Ta 0.10 -1.66 -1.84; Ta 2.19 1.29 0.24; Ru -0.15 -2.46 0.70; Ta -0.92 -0.37 2.44; Ta -2.62 0.50 0.28; Ru 2.37 -1.21 0.75; Ru 2.35 -0.10 -2.03; Ta -1.34 1.83 -2.21; Ru -2.18 -0.48 -2.54; Ru 1.59 0.41 2.99"}, "moving_most_across_the_top": "the guest", "at_the_end": {"neighbours": {"Ru": {"count": 3, "shortest_Å": 2.41, "mean_Å": 2.59}, "Ta": {"count": 7, "shortest_Å": 2.44, "mean_Å": 2.8}}, "charge_e": -0.36, "volume_Å³": 13.5, "moment_μB": 0.0}, "jump_Å": 2.12, "neighbours_left_behind": 5, "other_atoms_that_moved_over_1_Å": ["Ta 1.6", "Ru 1.4", "Ta 1.0"], "band": [[0.0, 0.0], [0.1, 0.18], [0.1, 0.45], [0.2, 0.51], [0.5, 0.74], [1.0, 0.94], [1.5, 0.77], [1.9, 0.66], [2.1, 0.7]], "band's_warnings": ["neb_end_point"], "other_bands'_tops_eV": ["0.94", "0.94", "0.95", "1.47 (unfinished)", "1.49 (unfinished)"], "moved_with_spin": false, "rise_in_the_cell's_pressure_from_start_to_top_GPa": 0.2}}, {"cell": 3, "solution_energy_eV": {"r²SCAN": 0.7, "PBEsol": 0.73, "RPBE": 0.74}, "barrier_eV": {"r²SCAN": 0.63, "PBEsol": 0.6, "RPBE": 0.55}, "top_over_the_element_eV": {"r²SCAN": 1.33, "PBEsol": 1.33, "RPBE": 1.29}, "end_over_start_eV": {"r²SCAN": -0.1, "PBEsol": -0.12, "RPBE": -0.11}, "log10_of_the_hop's_rate_per_s": {"100 °C": {"r²SCAN": 4.3, "PBEsol": 4.8, "RPBE": 5.4, "spread": 1.1}, "400 °C": {"r²SCAN": 8.4, "PBEsol": 8.7, "RPBE": 9.0, "spread": 0.6}}, "in_r²SCAN": {"start's_distance_from_the_void_Å": 0.5, "at_the_start": {"neighbours": {"Ru": {"count": 3, "shortest_Å": 2.54, "mean_Å": 2.68}, "Ta": {"count": 8, "shortest_Å": 2.49, "mean_Å": 2.81}}, "charge_e": -0.49, "volume_Å³": 13.7, "moment_μB": 0.0, "atoms_near": "Ta 1.71 -1.79 -0.28; Ru -1.72 1.83 0.40; Ta -0.12 1.07 2.31; Ru -1.05 -1.78 -1.50; Ta -0.02 1.72 -1.93; Ta -2.05 -1.10 1.42; Ta 2.62 0.61 0.86; Ta -2.64 0.10 -1.24; Ru 0.94 2.76 0.46; Ta 0.50 -1.84 2.53; Ta 0.98 -0.93 -2.93; Ru -0.55 -3.48 0.60"}, "host_atoms_displaced_over_1_Å_at_the_start": {"Ta": 1}, "rise_in_the_cell's_pressure_on_insertion_GPa": 2.55, "estimated_change_at_a_relaxed_volume_eV": {"solution_energy": -0.13, "barrier": -0.01}, "at_the_top": {"neighbours": {"Ru": {"count": 3, "shortest_Å": 2.58, "mean_Å": 2.71}, "Ta": {"count": 6, "shortest_Å": 2.44, "mean_Å": 2.74}}, "charge_e": -0.42, "volume_Å³": 13.9, "moment_μB": 0.0, "atoms_near": "Ta -1.14 1.44 -1.61; Ta 0.84 -2.25 0.49; Ru 0.29 2.37 0.99; Ta 2.13 0.10 1.57; Ta -0.64 0.39 2.64; Ru -2.33 1.24 0.86; Ru -1.60 -2.09 -0.91; Ta 0.30 -1.38 -2.46; Ru 1.57 1.13 -2.64; Ta 2.97 -0.62 -1.33; Ta -3.41 -0.44 -0.77; Ta -2.55 -1.69 1.82"}, "moving_most_across_the_top": "the guest", "at_the_end": {"neighbours": {"Ru": {"count": 2, "shortest_Å": 2.5, "mean_Å": 2.52}, "Ta": {"count": 6, "shortest_Å": 2.54, "mean_Å": 2.68}}, "charge_e": -0.51, "volume_Å³": 14.1, "moment_μB": 0.0}, "jump_Å": 2.4, "neighbours_left_behind": 6, "other_atoms_that_moved_over_1_Å": [], "band": [[0.0, 0.0], [0.2, 0.12], [0.6, 0.44], [1.0, 0.63], [1.4, 0.53], [1.9, 0.2], [2.2, -0.06], [2.4, -0.16]], "other_bands'_tops_eV": ["0.63", "0.63", "0.63", "1.54 (unfinished)", "1.67 (unfinished)"], "moved_with_spin": false, "rise_in_the_cell's_pressure_from_start_to_top_GPa": 0.06}}, {"cell": 3, "solution_energy_eV": {"r²SCAN": 0.4, "PBEsol": 0.4, "RPBE": 0.49}, "barrier_eV": {"r²SCAN": 0.35, "PBEsol": 0.35, "RPBE": 0.28}, "top_over_the_element_eV": {"r²SCAN": 0.75, "PBEsol": 0.76, "RPBE": 0.76}, "end_over_start_eV": {"r²SCAN": -0.02, "PBEsol": -0.11, "RPBE": -0.1}, "log10_of_the_hop's_rate_per_s": {"100 °C": {"r²SCAN": 8.1, "PBEsol": 8.1, "RPBE": 9.2, "spread": 1.1}, "400 °C": {"r²SCAN": 10.5, "PBEsol": 10.5, "RPBE": 11.1, "spread": 0.6}}, "in_r²SCAN": {"start's_distance_from_the_void_Å": 0.6, "at_the_start": {"neighbours": {"Ru": {"count": 5, "shortest_Å": 2.39, "mean_Å": 2.56}, "Ta": {"count": 5, "shortest_Å": 2.57, "mean_Å": 2.78}}, "charge_e": -0.17, "volume_Å³": 12.0, "moment_μB": 0.0, "atoms_near": "Ru 1.92 -1.38 0.34; Ru -1.37 1.24 1.54; Ru -1.18 0.19 -2.20; Ta -0.37 -2.13 -1.39; Ta -0.14 2.50 -0.66; Ru 1.88 0.49 -1.75; Ta 0.55 -0.19 2.57; Ru -0.53 -2.53 1.24; Ta -2.92 -0.43 -0.37; Ta 2.58 1.71 0.54; Ta -2.16 -1.06 2.63"}, "host_atoms_displaced_over_1_Å_at_the_start": {}, "rise_in_the_cell's_pressure_on_insertion_GPa": 1.99, "estimated_change_at_a_relaxed_volume_eV": {"solution_energy": -0.08, "barrier": -0.02}, "at_the_top": {"neighbours": {"Ru": {"count": 5, "shortest_Å": 2.44, "mean_Å": 2.63}, "Ta": {"count": 4, "shortest_Å": 2.5, "mean_Å": 2.82}}, "charge_e": -0.14, "volume_Å³": 13.1, "moment_μB": 0.0, "atoms_near": "Ru 1.44 -1.72 0.96; Ru 2.05 0.44 -1.25; Ta -0.59 2.41 0.32; Ru -2.26 -0.17 -1.16; Ta -1.03 -2.37 -0.29; Ru -1.56 0.54 2.07; Ta 2.27 1.44 1.32; Ru 0.13 1.82 -2.50; Ta 0.34 -0.64 3.13; Ta 1.06 -0.85 -3.15"}, "moving_most_across_the_top": "the guest", "at_the_end": {"neighbours": {"Ru": {"count": 5, "shortest_Å": 2.51, "mean_Å": 2.68}, "Ta": {"count": 5, "shortest_Å": 2.61, "mean_Å": 2.77}}, "charge_e": -0.16, "volume_Å³": 12.8, "moment_μB": 0.0}, "jump_Å": 2.16, "neighbours_left_behind": 5, "other_atoms_that_moved_over_1_Å": ["Ru 1.7", "Ta 1.2"], "band": [[0.0, 0.0], [0.2, 0.06], [0.4, 0.22], [0.6, 0.28], [0.9, 0.3], [1.5, 0.18], [1.9, -0.07], [2.2, -0.18]], "other_bands'_tops_eV": ["0.30", "0.75 (unfinished)", "0.75 (unfinished)", "1.10 (unfinished)", "1.32 (unfinished)"], "moved_with_spin": false, "rise_in_the_cell's_pressure_from_start_to_top_GPa": 0.25}}], "run_times": ["a search for paths on the learned potential PET-MAD-S 1.6 (101 atoms): 1,765 s on 16 vCPUs (Intel Xeon).", "r²SCAN relaxations and elastic bands in our DFT code, for a guest in a void, 12 runs (101 atoms): 1,585 to 5,266 s each on 16 vCPUs (AMD EPYC, AMD EPYC 9755, Intel Xeon, Intel Xeon 6975P-C).", "searches for saddles and their ends with a learned potential, and not DFT, 6 runs (101 atoms): 86 to 142 s each on one shared H100.", "searches for lower electronic states, and single points in r²SCAN, PBEsol and RPBE, in our DFT code (101 atoms): 11,652 s on 16 vCPUs (Intel Xeon).", "r²SCAN relaxations and elastic bands in our DFT code, for a guest in a void, 4 runs (101 atoms): 45 to 59 s each on one H100.", "searches for lower electronic states, and single points in r²SCAN, PBEsol and RPBE, in our DFT code, 5 runs (101 atoms): 147 to 160 s each on one H100.", "a search for paths on the learned potential PET-MAD-S 1.6, 2 runs (101 atoms): 1,662 to 2,063 s each on 4 vCPUs (AMD EPYC, Intel Xeon).", "r²SCAN relaxation of an element's crystal in our DFT code (2 atoms): 9 s on 8 vCPUs (AMD EPYC).", "PBEsol relaxation of an element's crystal in our DFT code (2 atoms): 6 s on 8 vCPUs (AMD EPYC).", "RPBE relaxation of an element's crystal in our DFT code (2 atoms): 7 s on 8 vCPUs (AMD EPYC).", "searches for lower electronic states, and single points in r²SCAN, PBEsol and RPBE, in our DFT code, 3 runs (100 atoms): 46 to 56 s each on one H200."]}